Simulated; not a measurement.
{"formula": "HgCd2S3", "space_group": "Cc", "property": "Raman spectrum", "method": {"name": "harmonic modes at Γ, from force constants by displacements in r²SCAN+rVV10, and Born charges and Raman tensors by perturbation theory in r²SCAN, with Placzek's formula for a powder's areas at 532 nm and 300 K, off resonance", "program": "The DFT code, with our own scripts for the modes, their symmetries and their areas", "known_error": "In our tests on 40 insulators, half of 110 measured Raman lines were met within 1.4%, and nine in ten within 7%; the line of largest area was the one that is measured strongest in 8 of 10 crystals (whose spectra we took from memory), and no efficiency was set against a measured one."}, "notes": ["Strongest means of largest area. Widths aren't calculated, and a narrow line may stand taller.", "Only a few kinds of bond are examined in naming a mode's motion, so it may also stretch others.", "Polar modes are given at their transverse frequencies, with only the Raman area that is scattered within about 15 cm⁻¹ of those. Their longitudinal and oblique waves scatter at other frequencies, and are left out of the lines, the total and the shares.", "The values leave out spin–orbit coupling.", "The remaining notes are on the crystal's structure and ground state.", "Without spin–orbit coupling, a narrow gap in r²SCAN+rVV10 of a compound of Sb, Te, Hg or Tl can be too wide as well as too narrow."], "caution": "Some of these results are doubtful; see the notes after them.", "values": {"lines_allowed_by_symmetry": 33, "strongest_line_cm-1": 214, "strongest_line_percent_of_area": 18, "strongest_line_efficiency_1e-9_per_cm_per_sr": 220, "total_efficiency_1e-9_per_cm_per_sr": 1300, "lines": [{"frequency_cm-1": 25, "symmetry": "A″", "area_percent_of_strongest": null, "kinetic_energy_and_motion": "Hg 76%, Cd 15%"}, {"frequency_cm-1": 27, "symmetry": "A′", "area_percent_of_strongest": null, "kinetic_energy_and_motion": "Hg 68%, Cd 23%"}, {"frequency_cm-1": 34, "symmetry": "A″", "area_percent_of_strongest": null, "kinetic_energy_and_motion": "Hg 57%, Cd 33%"}, {"frequency_cm-1": 35, "symmetry": "A′", "area_percent_of_strongest": null, "kinetic_energy_and_motion": "Hg 46%, Cd 44%"}, {"frequency_cm-1": 41, "symmetry": "A′", "area_percent_of_strongest": null, "kinetic_energy_and_motion": "Cd 61%, Hg 27%"}, {"frequency_cm-1": 47, "symmetry": "A″", "area_percent_of_strongest": null, "kinetic_energy_and_motion": "Cd 70%, Hg 18%"}, {"frequency_cm-1": 53, "symmetry": "A″", "area_percent_of_strongest": 86, "kinetic_energy_and_motion": "Cd 57%, Hg 33%"}, {"frequency_cm-1": 57, "symmetry": "A′", "area_percent_of_strongest": 10, "kinetic_energy_and_motion": "Cd 70%, Hg 19%"}, {"frequency_cm-1": 63, "symmetry": "A′", "area_percent_of_strongest": 26, "kinetic_energy_and_motion": "Cd 78%"}, {"frequency_cm-1": 65, "symmetry": "A″", "area_percent_of_strongest": "<1", "kinetic_energy_and_motion": "Cd 80%"}, {"frequency_cm-1": 112, "symmetry": "A″", "area_percent_of_strongest": 4, "kinetic_energy_and_motion": "Cd 61%, Hg 35%"}, {"frequency_cm-1": 117, "symmetry": "A′", "area_percent_of_strongest": 10, "kinetic_energy_and_motion": "Cd 71%, Hg 24%"}, {"frequency_cm-1": 124, "symmetry": "A′", "area_percent_of_strongest": 4, "kinetic_energy_and_motion": "Cd 82%"}, {"frequency_cm-1": 124, "symmetry": "A″", "area_percent_of_strongest": 1, "kinetic_energy_and_motion": "Cd 82%"}, {"frequency_cm-1": 130, "symmetry": "A″", "area_percent_of_strongest": 1, "kinetic_energy_and_motion": "Cd 89%"}, {"frequency_cm-1": 211, "symmetry": "A′", "area_percent_of_strongest": 97, "kinetic_energy_and_motion": "S 83%; stretches Hg–S and Cd–S"}, {"frequency_cm-1": 214, "symmetry": "A″", "area_percent_of_strongest": 96, "kinetic_energy_and_motion": "S 80%, Cd 17%; stretches Cd–S and Hg–S"}, {"frequency_cm-1": 214, "symmetry": "A′", "area_percent_of_strongest": 100, "kinetic_energy_and_motion": "S 79%, Cd 18%; stretches Cd–S and Hg–S"}, {"frequency_cm-1": 239, "symmetry": "A″", "area_percent_of_strongest": "<1", "kinetic_energy_and_motion": "S 88%; stretches Hg–S and Cd–S"}, {"frequency_cm-1": 241, "symmetry": "A′", "area_percent_of_strongest": 7, "kinetic_energy_and_motion": "S 87%; stretches Cd–S and Hg–S"}, {"frequency_cm-1": 255, "symmetry": "A″", "area_percent_of_strongest": 4, "kinetic_energy_and_motion": "S 89%; stretches Cd–S and Hg–S"}, {"frequency_cm-1": 262, "symmetry": "A′", "area_percent_of_strongest": 11, "kinetic_energy_and_motion": "S 87%; stretches Cd–S"}, {"frequency_cm-1": 267, "symmetry": "A′", "area_percent_of_strongest": 11, "kinetic_energy_and_motion": "S 88%; stretches Cd–S"}, {"frequency_cm-1": 267, "symmetry": "A″", "area_percent_of_strongest": 9, "kinetic_energy_and_motion": "S 90%; stretches Cd–S"}, {"frequency_cm-1": 273, "symmetry": "A′", "area_percent_of_strongest": 27, "kinetic_energy_and_motion": "S 95%; stretches Cd–S and Hg–S"}, {"frequency_cm-1": 274, "symmetry": "A″", "area_percent_of_strongest": 2, "kinetic_energy_and_motion": "S 96%; stretches Hg–S and Cd–S"}, {"frequency_cm-1": 279, "symmetry": "A″", "area_percent_of_strongest": 3, "kinetic_energy_and_motion": "S 96%; stretches Cd–S"}, {"frequency_cm-1": 280, "symmetry": "A′", "area_percent_of_strongest": 7, "kinetic_energy_and_motion": "S 98%; stretches Cd–S"}, {"frequency_cm-1": 292, "symmetry": "A″", "area_percent_of_strongest": 3, "kinetic_energy_and_motion": "S 92%; stretches Cd–S"}, {"frequency_cm-1": 292, "symmetry": "A′", "area_percent_of_strongest": 13, "kinetic_energy_and_motion": "S 93%; stretches Cd–S"}, {"frequency_cm-1": 293, "symmetry": "A″", "area_percent_of_strongest": 15, "kinetic_energy_and_motion": "S 93%; stretches Cd–S"}, {"frequency_cm-1": 294, "symmetry": "A′", "area_percent_of_strongest": 16, "kinetic_energy_and_motion": "S 92%; stretches Cd–S"}, {"frequency_cm-1": 299, "symmetry": "A″", "area_percent_of_strongest": "<1", "kinetic_energy_and_motion": "S 97%; stretches Cd–S"}], "optical_modes_by_where_symmetry_allows_them": {"Raman and infrared": "16A′ + 17A″"}, "mean_electronic_permittivity": 6.55}, "structure": {"cell": {"a": 7.182, "b": 12.436, "c": 7.188, "beta": 109.53}, "sites": [["Hg", "4a", 0, 0.0841, 0], ["Cd", "4a", 0.0001, 0.25, 0.5002], ["Cd", "4a", 0.4985, 0.0829, 0.5002], ["S", "4a", 0.3729, 0.4159, 0.123], ["S", "4a", 0.3739, 0.2483, 0.6266], ["S", "4a", 0.3774, 0.0837, 0.1266]], "relaxed_in": "r²SCAN+rVV10", "starting_structure": "a calculated one from the Alexandria database"}, "ground_state": {"method": "r²SCAN+rVV10", "program": "dft", "energy_above_hull_meV_per_atom": 18, "magnetic_order": "none"}, "notes_on_the_results": {"notes": ["Its lines under 50 cm⁻¹ aren't counted among the strongest, in the shares or in the efficiencies. They lie close to the laser's own line, and their areas go nearly as the inverse square of an unsure frequency. As calculated, and in percent of the strongest line above 50 cm⁻¹, those areas are 1 at 25, 56 at 27, 27 at 34, 202 at 35, 113 at 41 and 35 at 47 cm⁻¹.", "The line at 211 cm⁻¹ is 97% as strong as the strongest, so a small error could make them change places.", "A spectrum might not resolve the strongest and the line at 213.7 cm⁻¹. As one line, they would have an efficiency of 438 × 10⁻⁹ per cm and steradian, but only vibrations that symmetry makes equal count as one line here.", "In the vibration at 214 cm⁻¹, with the largest move of an atom taken as 0.1 Å, the first-order changes of length include −0.05 to +0.11 Å for Cd–S (2.53 Å long) and −0.05 to +0.11 Å for Hg–S (2.55 to 2.56 Å long).", "For the three strongest lines above 50 cm⁻¹, the sites with at least 15% of the kinetic energy are: S3 (37%), S1 (24%) and S2 (19%) in the A′ line at 214 cm⁻¹; S1 (55%) in the A′ line at 211 cm⁻¹; S1 (35%) and S2 (31%) in the A″ line at 214 cm⁻¹. An element's sites are numbered in the structure's order.", "With a least direct gap of only 0.89 eV in r²SCAN+rVV10, the Raman strengths are rough, and in our test a gap of 1.2 eV gave ZnO the wrong strongest line. They grow fast as a gap narrows, so any error in the gap shows in them, and a laser of 2.33 eV that is near the real gap, or above it, gives other strengths, by resonance.", "A separate calculation of its harmonic spectrum, by frozen waves, found no imaginary mode at its own wavevectors."]}, "run_times": {"this_property": ["r²SCAN+rVV10 finite-difference Γ-point phonons with their ground state (12 atoms, 84 k-points): 3.2 min on 16 vCPUs (AMD EPYC).", "r²SCAN DFPT permittivity and Born charges with their ground state (12 atoms, 84 k-points, 288-point k-mesh for the density and further k-points of its own for the field's response): 4.7 min on 16 vCPUs (AMD EPYC).", "r²SCAN DFPT Raman tensors and χ⁽²⁾ with their ground state (12 atoms, 4×4×4 k-mesh, 9×9×9 k-mesh for the density and further k-points of its own for the field's response): 50 min on 16 vCPUs (AMD EPYC).", "Together these used 15 vCPU-hours."]}}